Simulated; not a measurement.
{"formula": "Au3Sn2Sb", "space_group": "C2/c", "property": "Mössbauer parameters", "of": {"nucleus": "119Sn"}, "method": {"name": "r²SCAN", "program": "dft", "known_error": "In our tests its isomer shifts missed 27 measured ones by 0.12 mm/s on average, and its splittings were typically a quarter off, and too large for tin(II)."}, "notes": ["The parameters are for atoms at rest. Velocities are for the γ ray of 23.87 keV. The splitting has the sign of eQVzz, for the excited level's tabulated quadrupole moment Q of −132 mb (Stone, IAEA, INDC(NDS)-0833, 2021).", "The isomer shift is against CaSnO₃ or SnO₂, from the density at the nucleus by a straight line that is fitted to the measured shifts of 27 sites. How well it ranks similar crystals hasn't been tested.", "Spin–orbit coupling is left out, which can move the gradients at and beside Au, Sn and Sb. In our tests it moved some heavy elements' by next to nothing, and Bi's in Bi₂Se₃ by over half."], "structure": {"cell": {"a": 11.076, "b": 8.614, "c": 6.877, "beta": 112.34}, "sites": [["Au", "4e", 0, 0.1662, 0.25], ["Au", "8f", 0.1691, 0.3363, 0.0829], ["Sn", "8f", 0.1643, 0.0107, 0.0839], ["Sb", "4e", 0, 0.4856, 0.25]], "relaxed_in": "r²SCAN", "starting_structure": "a calculated one from the Alexandria database"}, "values": {"sites": {"Sn": {"isomer_shift_mm_per_s": 2.37, "quadrupole_splitting_mm_per_s": 0.89, "Vzz_1e21_V_per_m2": -10.2, "asymmetry": 0.52, "Vzz_axis": "along b (towards a neighbouring Au)"}}}, "ground_state": {"method": "r²SCAN", "program": "dft", "energy_above_hull_meV_per_atom": 50, "magnetic_order": "none"}, "notes_on_the_results": {"notes": ["By Löwdin's projections, Sn's valence shell holds 1.68 s and 2.62 p electrons, of which the p orbital along the axis of Vzz holds 1.00 electrons, and the two across it 0.81 each on average. These counts move charge from anions to cations, so they compare only between sites with like neighbours, and to about 0.03 electron. In our tests an imbalance of under 0.2 electron followed the gradient poorly. In a few test crystals an s electron was worth about +3.6 mm/s of shift, and a p electron −0.4."]}, "run_times": {"this_property": ["r²SCAN single point with electric field gradients, 2 runs (12 atoms): 15 s (600 k-points) and 19 s (288 k-points) on 16 vCPUs.", "r²SCAN single point (12 atoms, 288 k-points): 31 s on 16 vCPUs (Intel Xeon).", "Together these used 17 vCPU-minutes."]}}